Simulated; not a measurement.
{"formula": "RuRh5Al6", "space_group": "Immm", "property": "electric field gradients and quadrupole couplings", "method": {"name": "r²SCAN", "program": "dft", "known_error": "In our tests on 74 crystals, 83 quadrupole couplings of various elements lay typically 10% from the measured ones, and within 25% four times in five, though small ones can be far off."}, "notes": ["The gradients are for atoms at rest. Vzz is the tensor's principal value of largest size. A coupling is the size of eQVzz/h, for the isotope's tabulated quadrupole moment Q (Stone, IAEA, INDC(NDS)-0833, 2021). A site's number counts its element's sites in the structure's order."], "caution": "Some of these results are doubtful; see the notes after them.", "values": {"sites": {"Ru": {"Vzz_1e21_V_per_m2": -1.49, "asymmetry": 0.46, "isotope": "101Ru", "quadrupole_coupling_size_MHz": 16.6, "highest_NQR_line_MHz": 4.79}, "Rh1": {"Vzz_1e21_V_per_m2": -2.6, "asymmetry": 0.27}, "Rh2": {"Vzz_1e21_V_per_m2": 0.76, "asymmetry": 0.65}, "Rh3": {"Vzz_1e21_V_per_m2": 1.4, "asymmetry": 0.02}, "Al1": {"Vzz_1e21_V_per_m2": 0.44, "asymmetry": 0.98, "isotope": "27Al", "quadrupole_coupling_size_MHz": 1.57, "highest_NQR_line_MHz": 0.416}, "Al2": {"Vzz_1e21_V_per_m2": -0.38, "asymmetry": 0.15, "Vzz_axis": "along its bonds to Rh and Ru", "isotope": "27Al", "quadrupole_coupling_size_MHz": 1.35, "highest_NQR_line_MHz": 0.402}}}, "structure": {"cell": {"a": 4.206, "b": 5.958, "c": 12.613}, "sites": [["Ru", "2a", 0, 0, 0], ["Rh", "2d", 0.5, 0, 0.5], ["Rh", "4i", 0, 0, 0.3333], ["Rh", "4j", 0.5, 0, 0.1692], ["Al", "4h", 0, 0.2536, 0.5], ["Al", "8l", 0, 0.2481, 0.1652]], "relaxed_in": "r²SCAN", "starting_structure": "a guess, made by putting other elements into another crystal's structure, and relaxing or resizing it with learned potentials"}, "ground_state": {"method": "r²SCAN", "program": "dft", "energy_above_hull_meV_per_atom": 0, "magnetic_order": "none"}, "notes_on_the_results": {"notes": ["By Löwdin's projections, Al1's p orbital along the axis of Vzz holds 0.71 electrons, and the two across it 0.72 each on average; Al2's p orbital along the axis of Vzz holds 0.72 electrons, and the two across it 0.72 each on average. These counts move charge from anions to cations, so they compare only between sites with like neighbours, and to about 0.03 electron. In our tests an imbalance of under 0.2 electron followed the gradient poorly.", "At Ru, Rh1, Rh2 and Rh3, a coarser mesh of k-points may change the gradient by up to a quarter, or by 0.04 × 10²¹ V/m² where it is small.", "Where the asymmetry is near 1, Vzz's sign and axis say little."]}, "run_times": {"this_property": ["r²SCAN single point with electric field gradients (12 atoms, 1,125 k-points): 13 s on 16 vCPUs (AMD EPYC).", "r²SCAN single point with electric field gradients (12 atoms, 540 k-points): 24 s on 4 vCPUs (AMD EPYC).", "r²SCAN single point (12 atoms, 540 k-points): 35 s on 4 vCPUs (AMD EPYC).", "Together these used 7.4 vCPU-minutes."]}}